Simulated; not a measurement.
{"formula": "RbNa2AsS4", "space_group": "I-42m", "property": "orbital make-up of the electronic states", "method": {"name": "r²SCAN+rVV10, with Löwdin's projections of the states", "program": "our DFT code", "known_error": "In our tests on 61 crystals, our DFT code and VASP agreed within 0.05 eV on a centre and 1 point on a share nine times in ten, but another choice of orbitals often changes a share by 10 to 60% of itself, and typically moves a centre by 0.1 eV, or by 0.3 for an early metal's d and 0.7 for a metal's p."}, "notes": ["Our DFT code projects the states on free atoms' orbitals, made orthogonal by Löwdin's method, and our own script averages over energy, so counts and shares are approximate.", "A shell's centre is the mean energy of the middle 80% of its filled states, over all its element's atoms, and its marks are the means around their 10% and 90% points. Its count includes its share of the bonds, so a formally empty shell has one too.", "Energies are from the valence-band top, and states are counted down to −17 eV. A shell may have gaps between its marks, so its centre is a mean and needn't be a level. Weight in a distant band can pull a mark far out, and the centre too.", "The shares of the highest filled and the lowest empty state are means over any states that are degenerate with them. Those within 0.3 eV can differ, since a flatter band nearby can outweigh that state.", "The rest of the states lies in shells that aren't named, such as most elements' outer s, or in no orbital, as between the atoms. Most metals' empty p shells aren't projected on, so their neighbours' counts and shares take in part of that weight.", "These states are calculated without spin–orbit coupling, which would split Rb 4p.", "The remaining notes are on the crystal's structure and ground state.", "The gap in r²SCAN+rVV10 is typically 20 to 30% too narrow, by our tests."], "structure": {"cell": {"a": 7.117, "c": 8.303}, "sites": [["Rb", "2a", 0, 0, 0], ["Na", "4d", 0, 0.5, 0.25], ["As", "2b", 0, 0, 0.5], ["S", "8i", 0.1794, 0.1794, 0.3544]], "relaxed_in": "r²SCAN+rVV10", "starting_structure": "a calculated one from the Alexandria database"}, "values": {"filled_shells": {"Rb 4p": {"electrons_per_atom": 6.0, "centre_eV": -9.66, "lower_mark_eV": -9.7, "upper_mark_eV": -9.6}, "As 4s": {"electrons_per_atom": 1.4, "centre_eV": -12.52, "lower_mark_eV": -14.8, "upper_mark_eV": -7.8}, "As 4p": {"electrons_per_atom": 2.7, "centre_eV": null, "lower_mark_eV": null, "upper_mark_eV": -3.7}, "S 3p": {"electrons_per_atom": 4.9, "centre_eV": -1.42, "lower_mark_eV": -4.4, "upper_mark_eV": -0.3}}, "shares_within_0.3_eV_of_the_valence_band_top_percent": {"S 3p": 98, "the rest": 2}, "shares_within_0.3_eV_of_the_conduction_band_bottom_percent": {"S 3p": 61, "As 4s": 25, "the rest": 14}, "shares_of_the_highest_filled_state_percent": {"S 3p": 99, "the rest": 1}, "shares_of_the_lowest_empty_state_percent": {"S 3p": 61, "As 4s": 24, "the rest": 15}}, "ground_state": {"method": "r²SCAN+rVV10", "program": "our DFT code", "energy_above_hull_meV_per_atom": 8, "magnetic_order": "none"}, "notes_on_the_results": {"notes": ["Part of As 4p lies far down, among the s bands, which pull its lower mark down to −11.9 eV, and can pull its centre too, which comes out at −6.29 eV, so neither is given as a value.", "The highest energy at which Rb 4p holds most of the states is −9.48 eV, and the next band begins 1.40 eV above that."]}, "run_times": {"this_property": ["Our DFT code, r²SCAN+rVV10 single point with density of states (8 atoms, 5×5×5 k-mesh, 11×11×11 k-mesh for the density of states): 15 s on 16 vCPUs (Intel Xeon)."]}}